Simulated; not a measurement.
{"formula": "K2Si4O9", "space_group": "P6_3/m", "property": "relaxed structure and ground state", "method": {"name": "LDA", "program": "dft", "in_general": "The crystal is relaxed with density functional theory in a plane-wave PAW code, using LDA, the local density approximation, with spin. DFT starts from a learned potential's guess (PET-MAD or PET-OMat) where that lies near the starting structure, and from the starting structure too where the guess goes far. A few collinear magnetic orders are tried wherever a moment survives, and the relaxation keeps the starting symmetry unless such an order lowers it. All this is at 0 K, for perfectly ordered crystals, without zero-point energy, spin–orbit coupling, a Hubbard U or long-range dispersion forces.", "caveats": ["Its PAW files were made for PBE, and in tests two programs' LDA formation energies typically differed by 0.01 eV per atom, and by 0.02 in oxides."]}, "structure": {"cell": {"a": 6.517, "c": 9.486}, "sites": [["K", "4f", "1/3", "2/3", 0.0554], ["Si", "2b", 0, 0, 0], ["Si", "6h", 0.3634, 0.1261, 0.25], ["O", "6h", 0.4857, 0.4154, 0.25], ["O", "12i", 0.0132, 0.7833, 0.6055]], "relaxed_in": "LDA", "starting_structure": "a measured one from the Crystallography Open Database", "before_relaxation": {"space_group": "P6_3/m", "cell": {"a": 6.612, "c": 9.51}, "sites": [["K", "4f", "1/3", "2/3", 0.0578], ["Si", "2b", 0, 0, 0], ["Si", "6h", 0.3653, 0.1319, 0.25], ["O", "6h", 0.4915, 0.4181, 0.25], ["O", "12i", 0.023, 0.7909, 0.6061]]}}, "values": {"volume_Å3_per_atom": 11.63, "density_g_per_cm3": 3.18, "formation_energy_eV_per_atom": -2.991, "band_gap_eV": 4.87, "least_direct_gap_eV": 5.18, "magnetic_order": "none"}, "measured": ["Measured at an unlisted temperature: a = 6.612 Å and c = 9.510 Å (Swanson and Prewitt, American Mineralogist 68, 581, 1983; COD 9000877). That crystal was made under high pressure. The relaxed volume is 3.1% smaller. In the measured cell, the relaxed fractional coordinates put every atom within 0.06 Å of its measured place."], "notes_on_the_results": {"notes": ["Relaxed K₂Si₄O₉: space group P6_3/m, 30 atoms in the primitive cell, 11.63 Å³ per atom, 3.18 g/cm³", "Neighbours: K has 12 O at 2.70 to 3.27 Å. Si1 has 6 O at 1.77 Å [SiO₆ octahedron]. Si2 has 4 O (2 at 1.59, 1 at 1.64 and 1 at 1.65 Å) [SiO₄ tetrahedron, angles 103 to 119°]. O1 has 2 Si at 1.64 and 1.65 Å (134° apart) and 4 K (2 at 2.95 and 2 at 3.27 Å). O2 has 2 Si at 1.59 and 1.77 Å (140° apart) and 2 K at 2.70 and 2.97 Å. The shortest Si–Si distance is 3.03 Å, K–Si 3.38 Å and K–K 3.69 Å.", "Formation energy: −2.991 eV per atom, from bcc K (space group Im-3m), Si (space group Fd-3m) and O₂ molecules.", "Magnetism: no moments survive from a start with parallel spins.", "Band gap (LDA): 4.87 eV, indirect, from M to Γ. The least direct gap is 5.18 eV, at Γ."]}, "run_times": {"this_calculation": ["The learned potential PET-MAD, first guess at the structure, which DFT may not use (30 atoms): 11 s on 4 vCPUs (AMD EPYC).", "LDA single point, 2 runs (30 atoms): 11 s (144 k-points) and 12 s (48 k-points, spin-polarised) on 4 vCPUs (AMD EPYC).", "LDA relaxation (30 atoms, 48 k-points, 6 steps): 5 s on 16 vCPUs (AMD EPYC).", "LDA single point with band energies (30 atoms, 48 k-points, bands at 59 k-points): 18 s on 16 vCPUs (AMD EPYC).", "LDA single point with band energies (30 atoms, 48 k-points, bands at 24 k-points): 9 s on 4 vCPUs (AMD EPYC).", "Together these used 9.0 vCPU-minutes."]}}